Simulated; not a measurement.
{"formula": "Sc4Co7Si6", "space_group": "Im-3m", "property": "Bader charges", "method": {"name": "r²SCAN, with Bader's analysis of the density", "program": "our DFT code", "known_error": "In our tests on over 100 crystals, our DFT code's and VASP's mean charges of an element differed by 0.01 e in the median, and by about 0.3 e at most, in perchlorates, where our DFT code's match a calculation with all the electrons."}, "notes": ["Sites are numbered by element in the order of the structure's list, and are given only where an element's atoms differ by 0.05 e or more.", "A Bader charge is not an oxidation state: in a salt it's usually smaller, and in an alloy it also counts how the atoms share the space.", "Our own script averages the atoms' charges, and gives any maximum of the density on a bond between two like atoms of a non-metal or metalloid to those atoms.", "Electrons between the atoms, as in an electride, count as an atom's unless the density has a maximum there.", "The remaining notes are on the crystal's structure and ground state.", "r²SCAN puts the magnetic metals Cr, Fe and Co too low in energy beside many of their compounds, so one that has been made can seem unstable, most of all where that element is among its competing phases."], "caution": "The crystal's structure or ground state is in some doubt; see the notes after the results.", "values": {"mean_charges_e": {"Sc": 1.59, "Co": -0.61, "Si": -0.35}, "charges_of_unlike_sites_e": {"Co1": -0.49, "Co2": -0.63}, "mean_basin_volumes_Å3": {"Sc": 9.7, "Co": 13.4, "Si": 15.3}}, "structure": {"cell": {"a": 7.653}, "sites": [["Sc", "8c", 0.25, 0.25, 0.25], ["Co", "2a", 0, 0, 0], ["Co", "12d", 0.25, 0, 0.5], ["Si", "12e", 0.3232, 0, 0]], "relaxed_in": "r²SCAN", "starting_structure": "a calculated one from the Open Quantum Materials Database"}, "ground_state": {"method": "r²SCAN", "program": "our DFT code", "energy_above_hull_meV_per_atom": 36, "magnetic_order": "antiferromagnetic"}, "notes_on_the_results": {"notes": ["The remaining notes are on the crystal's structure and ground state.", "DFT often gives a metal weak moments that the real one lacks, so this one's may not be real."]}, "run_times": {"this_property": ["Our DFT code, r²SCAN single point with Bader charges (34 atoms, 256 k-points, spin-polarised): 99 s on 16 vCPUs (AMD EPYC)."]}}